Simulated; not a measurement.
{"formula": "Ba2Ti4O9F2", "space_group": "C2/m", "property": "point defect", "of": {"defect": "F vacancy"}, "method": {"name": "DD-RSH-CAM supercell at one k-point, with the atoms held where r²SCAN left them after a search in PBEsol, and corrected for its size", "program": "Our DFT code for the hybrid's energies, with VASP 6.6.1 for the search and the defect's orbitals, our DFT code for the band gap and the permittivities, and pydefect 0.10.1 for the correction", "known_error": "Seven anion vacancies' levels were 0.2 eV from measured ones on average. Those checks against measurement, and any on this hybrid's levels in the notes, took its energies from VASP, and weren't repeated with our DFT code's, which are used here."}, "notes": ["Charges from +1 to −1 were calculated, in a supercell of 85 atoms whose images lie 10.4 Å apart. There, at one mean-value k-point, away from Γ, VASP relaxed five defect structures with PBEsol, and then, with r²SCAN, the best at each charge that the defect held. A relaxation stops, often at its first step in the second functional, once it is predicted to gain under 4 meV more in the first or 8 meV in the second, and that gain is counted. One that runs out of steps may have up to 50 meV left. The size correction (after Kumagai and Oba) uses a static permittivity of 23 to 61 by axis.", "The remaining notes are on the crystal's structure and ground state.", "The gap in r²SCAN is typically 20 to 30% too narrow, by our tests."], "caution": "Some of these results are doubtful; see the notes after them.", "structure": {"cell": {"a": 14.779, "b": 3.906, "c": 10.372, "beta": 133.64}, "sites": [["Ba", "4i", 0.4267, 0, 0.1461], ["Ti", "4i", 0.1182, 0, 0.5467], ["Ti", "4i", 0.1665, 0, 0.2333], ["O", "2a", 0, 0, 0], ["O", "4i", 0.0618, 0, 0.6602], ["O", "4i", 0.1194, 0, 0.35], ["O", "4i", 0.3045, 0, 0.7565], ["O", "4i", 0.3536, 0, 0.4359], ["F", "4i", 0.2154, 0, 0.0759]], "relaxed_in": "r²SCAN", "starting_structure": "a guess, made by putting other elements into another crystal's structure, and relaxing or resizing it with learned potentials"}, "values": {"host_band_gap_eV": 5.42, "stable_charges": [1, 0], "further_charges_may_be_stable": true, "transition_levels": [{"charges": "+1/0", "above_valence_band_eV": 5.02, "below_conduction_band_eV": 0.4}]}, "ground_state": {"method": "r²SCAN", "program": "our DFT code", "energy_above_hull_meV_per_atom": 2, "magnetic_order": "none"}, "notes_on_the_results": {"notes": ["VASP then ran DD-RSH-CAM on two of the defect's structures and on the perfect cell, with the atoms held. Those are the states that were stable in r²SCAN or might become so, and the hybrid hasn't tested any other charge. The valence-band top is the perfect cell's highest level, moved by r²SCAN's step from its k-point to the true top, and the gap of 5.4 eV is DD-RSH-CAM's by our DFT code. DD-RSH-CAM's share of exact exchange falls from 100% at short range to 21% at long range, which is the inverse of the crystal's electronic permittivity, and is half way between at 0.3 Å. Where a band edge is made of d levels whose shell isn't full, DD-RSH-CAM's gap can be far too wide: by 1 to 3 eV in the monoxides from MnO to NiO (Liu et al., 2020, J. Phys.: Condens. Matter 32, 015502). In our tests it is 0.7 eV too wide in TiO₂, whose shell is empty, and in LiCoO₂, whose cobalt has no moment, it is 6.5 eV where HSE06 gives 4.2. Our DFT code then ran each of VASP's DD-RSH-CAM supercells again, with its own PAW files, starting from VASP's spins, and sought no other spin. The hybrid's energies and forces, the potentials for its size corrections and the perfect cell's levels are all our DFT code's. VASP's runs give only the shapes and heights of the defect's orbitals, which decide whether a state counts, and the atoms' shares of the spin.", "As the Fermi level rises through the gap, the defect's charge goes from +1 to 0. (+1/0) lies 5.02 eV above the valence-band top and 0.40 eV below the conduction-band bottom. No negative state was found to be stable in the gap (but no starting structure put a second electron into the first one's distortion).", "Counting from the valence-band top, the study from r²SCAN's energies, in HSE06's gap of 4.1 eV, has (+1/0) at 3.96 eV. That puts (+1/0) 0.16 eV below HSE06's conduction-band bottom. That study's energy at a charge of 0 isn't plain r²SCAN's, whose self-interaction tends to spread a carrier. The trapped electron's energy is taken from its orbital, as calculated in the same structure without that carrier. Not all of that study's levels are settled.", "At a charge of +1, its nearest Ti (at first 2.19 Å away) moves about 0.15 Å outwards, and its 3 nearest Ba (at first 2.62 to 2.67 Å away) move about 0.1 Å outwards. At a charge of 0, with one unpaired electron and 75% of the atoms' spin on one Ti, its nearest Ti (at first 2.19 Å away) moves about 0.15 Å outwards, and its 3 nearest Ba (at first 2.62 to 2.67 Å away) move about 0.1 Å outwards.", "At a charge of 0, DD-RSH-CAM leaves a force of 2.1 eV/Å, net of any in the perfect cell, on an atom, so that state might gain up to some tenths of an eV by relaxing."]}, "run_times": {"this_property": ["Our DFT code, r²SCAN DFPT permittivity and Born charges with their ground state (17 atoms, 48 k-points, further k-points of its own for the field's response): 14 s on 16 vCPUs (AMD EPYC).", "Our DFT code, RPA@r²SCAN dielectric matrix at one q-point with its ground state (17 atoms, 3 k-points, 904 empty bands, 150 eV screening cutoff): 23 s on 16 vCPUs (Intel Xeon).", "Our DFT code, DD-RSH-CAM single point (17 atoms, 60 k-points): 96 s on 16 vCPUs (Intel Xeon).", "Our DFT code, DD-RSH-CAM's screened stand-in single point with band energies (17 atoms, 60 k-points, bands at 6 k-points): 2.2 min on 16 vCPUs (AMD EPYC).", "Our DFT code, r²SCAN single point (17 atoms, 48 k-points): 12 s on 4 vCPUs (Intel Xeon).", "Our DFT code, HSE06 single point with band energies (17 atoms, 60 k-points, bands at 6 k-points): 3.1 min on 16 vCPUs (Intel Xeon).", "Our DFT code, r²SCAN single point with band energies (17 atoms, 81 k-points, bands at 4 k-points): 19 s on 4 vCPUs (AMD EPYC).", "Our DFT code, r²SCAN DFPT Γ-point phonons, permittivity and Born charges with their ground state (17 atoms, 48 k-points, further k-points of its own for the field's response): 38 s on 16 vCPUs (Intel Xeon).", "pydefect, finite-size charge corrections, 9 runs: 2 to 4 s each on 4 vCPUs, summing to 22 s.", "Our DFT code, DD-RSH-CAM single point of a supercell, 3 runs (1 k-point): from 9.3 min (84 atoms) to 28 min (84 atoms, spin-polarised) on 4 vCPUs (Intel Xeon), summing to 49 min.", "Its runs, timed or not, include those on the perfect crystal, and the semilocal search for the defect's structures."]}}